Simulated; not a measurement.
{"formula": "SrMoO4", "space_group": "P2_1/c", "property": "point defect", "of": {"defect": "interstitial H"}, "method": {"name": "r²SCAN supercell at one k-point, searched from several starting structures in PBEsol, corrected for its size, and set against HSE06's band edges", "program": "VASP 6.6.1, with our DFT code for the band edges and the permittivity, and pydefect 0.10.1 for the correction", "known_error": "Hydrogen's levels were 0.07 eV from measured ones on average in eight semiconductors, though in wide gaps it came out deep where a shallow state is also seen; formation energies were 0.5 eV off for Schottky and Frenkel pairs, nearly all in halides, and a like calculation of neutral oxygen vacancies was 0.8 eV off."}, "notes": ["Charges from +1 to −1 were calculated, in a supercell of 72 atoms whose images lie 10.3 Å apart. There, at one mean-value k-point, away from Γ, VASP relaxed eleven defect structures with PBEsol, and then, with r²SCAN, the best at each charge that the defect held. A relaxation stops, often at its first step in the second functional, once it is predicted to gain under 4 meV more in the first or 8 meV in the second, and that gain is counted. One that runs out of steps may have up to 50 meV left. The size correction (after Kumagai and Oba) uses a static permittivity of 7.6 to 11.5 by axis.", "The remaining notes are on the crystal's structure and ground state.", "In a wide-gap oxide of Ti, V, Nb, Ta, Mo or W, the gap in r²SCAN is typically 0 to 15% below the measured edge of absorption, by our tests."], "caution": "Some of these results are doubtful; see the notes after them.", "values": {"host_band_gap_eV": 5.74, "stable_charges": [1, 0, -1], "transition_levels": [{"charges": "+1/0", "above_valence_band_eV": 4.3, "below_conduction_band_eV": 1.45}, {"charges": "0/-1", "above_valence_band_eV": 4.58, "below_conduction_band_eV": 1.16}], "formation_energy_with_fermi_level_at_valence_band_top_eV": {"+1": -2.51, "0": 1.79, "-1": 6.37}, "formation_energy_with_fermi_level_in_mid_gap_eV": 0.36, "growth_for_these_energies": {"favours_the_defect": "most", "chemical_potentials_from_elements_at_0_K_eV": {"H": -0.71}, "in_equilibrium_with": ["H₂ gas at 1000 K and 1 bar"]}, "unpaired_electrons": {"+1": 0, "0": 1, "-1": 0}, "capture_of_a_carrier": {"charge_before": 0, "captures": "hole", "zero_phonon_line_eV": 4.3, "relaxation_energy_eV": 1.36, "mean_phonon_energy_meV": 61, "huang_rhys_factor": null, "classical_barrier_to_nonradiative_capture_eV": 1.57, "emission_peak_if_radiative_eV": 2.93, "emission_width_at_300_K_eV": 0.75}}, "structure": {"cell": {"a": 7.088, "b": 7.521, "c": 8.726, "beta": 126.66}, "sites": [["Sr", "4e", 0.1727, 0.1522, 0.2731], ["Mo", "4e", 0.3152, 0.6653, 0.1965], ["O", "4e", 0.1239, 0.6498, 0.6116], ["O", "4e", 0.1845, 0.0025, 0.7486], ["O", "4e", 0.3373, 0.6043, 0.0128], ["O", "4e", 0.392, 0.2188, 0.113]], "relaxed_in": "r²SCAN", "starting_structure": "a guess, made by putting other elements into another crystal's structure, and relaxing or resizing it with learned potentials"}, "ground_state": {"method": "r²SCAN", "program": "our DFT code", "energy_above_hull_meV_per_atom": 53, "magnetic_order": "none"}, "notes_on_the_results": {"notes": ["Aligned by the mean electrostatic potential, HSE06's valence-band top lies 0.71 eV below r²SCAN's, and its conduction-band bottom 0.40 eV above r²SCAN's, whose gap is 4.64 eV with the supercell's settings. Unless it is said below, a deep level stays put while those edges move, so its depth changes by that edge's shift.", "At a charge of +1, it has 2 O at 1.11 to 1.35 Å. At a charge of 0, with one unpaired electron and 81% of the atoms' spin on one Mo, it has 1 O at 1.00 Å. At a charge of −1, it has 2 Mo at 2.08 Å and 4 O at 2.37 to 2.48 Å.", "At a charge of 0 the defect can capture a hole from the valence-band top, which frees 4.30 eV. The atoms then move, by 5.7 amu^½ Å in mass-weighted distance, and give 1.36 eV to phonons, so the emission peaks at 2.93 eV. Of that relaxation, 0.37 eV is the correction for the cell's size, mostly for the ions' polarisation beyond it. The motion and its forces are only those within the cell. By the forces that set off that motion, the phonons' mean energy is 61 meV, and so the Huang–Rhys factor is 22. That makes the band 0.68 eV wide at half its height in the cold, and 0.75 eV at 300 K. The two states' parabolas cross 1.6 eV up, which is the classical barrier to capture without light. Any error in HSE06's gap passes into these energies. Stiff modes rule the phonons' mean energy, and far softer ones the atoms' motion, so that Huang–Rhys factor can't be trusted. The hole is taken from its band's edge, though by this method it first traps itself in this crystal, by 0.77 eV, which would lower the zero-phonon line by as much. In our tests in GaN, this method's emission peaks were 0.15 to 0.9 eV too low.", "H₂ is taken as no richer than at 1000 K and 1 bar, and all else is at 0 K. Steam and hydrogen's other gaseous compounds are counted only as solids at 0 K, so in a crystal that hydrogen reduces easily the true formation energy is higher. With the Fermi level less than 2.51 eV above the valence-band top its energy is below zero, so it would form until it had pushed the Fermi level back.", "By this method, the last electron at a charge of −1 is bound hardly more deeply, if at all, than one that traps itself in the perfect crystal, which gains 1.10 eV with its self-interaction avoided. So it may belong or pass to the host, and that charge may not be stable. Only its likeliest places were calculated, so a lower one may have been missed. Only the nearest neighbours are listed, so longer bonds may be left out. In such a compound of Mo, HSE06's gap may be too wide as well as too narrow, and the levels' depths err with it. The edges' error also passes into the formation energies of charged states, and of those with a shallow or localised carrier.", "The remaining notes are on the crystal's structure and ground state.", "The crystal lies 53 meV per atom above another structure of this formula, one from the Materials Project in space group I4_1/a."]}, "run_times": {"this_property": ["Our DFT code, r²SCAN single point (24 atoms, 30 k-points): 12 s on 4 vCPUs (AMD EPYC).", "Our DFT code, HSE06 single point with band energies (24 atoms, 20 k-points, bands at 5 k-points): 2.6 min on 16 vCPUs (AMD EPYC).", "Our DFT code, r²SCAN single point with band energies (24 atoms, 48 k-points, bands at 4 k-points): 15 s on 4 vCPUs (AMD EPYC).", "Our DFT code, r²SCAN DFPT Γ-point phonons, permittivity and Born charges with their ground state (24 atoms, 30 k-points, further k-points of its own for the field's response): 71 s on 16 vCPUs (AMD EPYC).", "pydefect, finite-size charge corrections, 13 runs: 2 to 3 s each on 4 vCPUs, summing to 29 s.", "Its runs, timed or not, include those on the perfect crystal, and any on an element, but not those behind its hull of competing phases."]}}